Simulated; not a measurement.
{"material": "amorphous Al₀.₇Ga₀.₃O₁.₅ on monolayer WSe₂", "family": "amorphous insulators on monolayer channels", "design": {"channel": "WSe2", "host": "Al", "guest": "Ga", "share": 0.3, "nitrogen": 0}, "what": "one periodic stack of amorphous Al₀.₇Ga₀.₃O₁.₅ and monolayer WSe₂, with two interfaces", "formula": "Al42Ga18W12H8O94Se24", "method": "A stack is periodic, with one perfect trigonal prismatic sheet of 12 formula units between the two faces of a film of the insulator. The film was melted and quenched alone by the learned potential PET-MAD, with every mass set to 25 u, and four hydrogens on each face, which extra anions balance (two H₂O in an oxide). Restraints kept it within 21 Å, the anions apart, and each hydrogen on an anion near its face. That potential, with D3's dispersion, laid the sheet on the film and set the stack's height. Then r²SCAN+rVV10 relaxed its atoms for up to about eight steps at Γ, and r²SCAN at one other k-point lined up the sheet and the film's middle by the potentials at their atoms. The insulator's edges are medians over 6 cells of the glass alone, which PET-MAD quenched and r²SCAN relaxed. They are from PBE0 with 1/ε∞ of exact exchange, in one snapshot of PET-MAD's zero-point and 300 K vibrations. The sheet is cut from the 2H crystal, as r²SCAN+rVV10 relaxes that. Its edges are the free sheet's in HSE06, each moved as spin–orbit coupling moves r²SCAN's. The code is our DFT code, but for the crystal, the spin–orbit shifts and the glass's ε∞, which are VASP's.", "check_against_measurements": {"summary": "This method failed its check, against 20 barriers for holes by photoemission on MoS₂ and WS₂ of one or more layers. A change of insulator was 1.31 eV off (root mean square), where 0.5 was allowed and predicting no change gives 1.28. The values were 1.0 eV off, and the worst, one each of TiO₂ and ZnO, 2.5 eV. Three changes of channel on silica were 0.95 eV off, against 0.57. Six conduction edges by internal photoemission were from 0.4 eV too low to 1.4 eV too high. These figures are from before hydrogen was tethered to the anions in the melt. The channel's gap, which the barrier for electrons subtracts, is unchecked, as are the density, the permittivity and the bonds.", "properties": {}}, "caveats": ["The barriers rest on the dipoles of the film's faces, which the potential and the assumed amount of hydrogen set, and the standard errors leave that out. The potential feels no long-range field, and nothing keeps a film unpolarised. So a stack's barriers are for the film's middle, between faces whose own can differ by 2 eV. An insulator that is grown on a sheet may meet it quite differently, and its screening of the sheet's gap isn't included.", "A stack has a gap if r²SCAN gives it over 0.3 eV at its one k-point. The others are averaged in, and the mean is unsound if they are the majority.", "By our own rule, a cell is partly crystallised if its cations' strongest Bragg peak is over half a perfect crystal's. Glassy ones have 0.15 to 0.4 of it, and some lie between.", "The hybrid's gaps of these glasses can miss those of real films by about 2 eV either way. Silica's is 9.9 eV against a measured 8.9 (Afanas'ev and Stesmans, 2000).", "The quick quench leaves defects in some films, such as molecules of water, or silicon with under four anions."], "this_stack": {"electron_barrier_ev": 1.029, "hole_barrier_ev": 3.418, "r2scan_gap_at_one_k_point_ev": 2.105}, "mean_of_all_stacks": {"electron_barrier_ev": 0.31, "hole_barrier_ev": 4.136, "percent_with_a_gap": 100.0}, "partly_crystallised": false, "strongest_bragg_peak_of_the_cations": 0.2, "closest_pair_across_without_hydrogen": {"atoms": "Se–O", "angstrom": 2.9}, "hydrogens_on_no_anion": 0, "oxygens_with_two_or_more_hydrogens": 0, "quench_ps": 14.4, "structure_from_learned_potential": {"lattice_angstrom": [[11.424, 0.0, 0.0], [-5.712, 9.894, 0.0], [0.0, 0.0, 27.26]], "sites_fractional": [["W", 0.1611, 0.667, 0.0643], ["Se", 0.8272, 0.333, 0.0036], ["Se", 0.8279, 0.3343, 0.1247], ["W", 0.3267, 0.9987, 0.0651], ["Se", 0.9948, 0.6672, 0.0032], ["Se", 0.9935, 0.6665, 0.1252], ["W", 0.1597, 0.1659, 0.0639], ["Se", 0.8273, 0.8332, 0.0031], ["Se", 0.8262, 0.8328, 0.1253], ["W", 0.326, 0.4994, 0.0632], ["Se", 0.9935, 0.1662, 0.003], ["Se", 0.9942, 0.1667, 0.1252], ["W", 0.4935, 0.8331, 0.0646], ["Se", 0.1597, 0.5005, 0.0026], ["Se", 0.1609, 0.4995, 0.1251], ["W", 0.4937, 0.3338, 0.0643], ["Se", 0.1604, 0.998, 0.0036], ["Se", 0.1594, 0.9999, 0.1255], ["W", 0.6601, 0.667, 0.0641], ["Se", 0.3272, 0.3322, 0.0028], ["Se", 0.3259, 0.3333, 0.1244], ["W", 0.8276, 0.9997, 0.0643], ["Se", 0.494, 0.6674, 0.0028], ["Se", 0.4915, 0.6646, 0.1243], ["W", 0.661, 0.166, 0.0647], ["Se", 0.3281, 0.8342, 0.0042], ["Se", 0.3269, 0.8325, 0.1262], ["W", 0.8272, 0.5008, 0.064], ["Se", 0.4944, 0.1659, 0.0045], ["Se", 0.4938, 0.1673, 0.1255], ["W", 0.993, 0.8328, 0.0644], ["Se", 0.6604, 0.5001, 0.0032], ["Se", 0.6602, 0.5007, 0.1251], ["W", 0.9947, 0.3332, 0.0641], ["Se", 0.6606, 0.9997, 0.0035], ["Se", 0.6609, 0.9994, 0.1256], ["Al", 0.0631, 0.0785, 0.5518], ["Ga", 0.2127, 0.2396, 0.6262], ["O", 0.9021, 0.7924, 0.3149], ["O", 0.0397, 0.8265, 0.3961], ["O", 0.2146, 0.588, 0.4651], ["O", 0.0754, 0.841, 0.5631], ["O", 0.382, 0.0412, 0.5702], ["O", 0.2724, 0.306, 0.8372], ["O", 0.634, 0.3113, 0.3909], ["O", 0.6885, 0.2899, 0.2348], ["O", 0.8199, 0.4013, 0.4793], ["Al", 0.2819, 0.846, 0.6913], ["Al", 0.1469, 0.8367, 0.7867], ["O", 0.0903, 0.045, 0.6132], ["Al", 0.5159, 0.3518, 0.4191], ["Al", 0.532, 0.3659, 0.594], ["O", 0.4408, 0.3871, 0.3684], ["Ga", 0.0185, 0.5051, 0.4844], ["O", 0.4574, 0.906, 0.6795], ["O", 0.7247, 0.1812, 0.3235], ["Ga", 0.9777, 0.2736, 0.6712], ["O", 0.8905, 0.472, 0.3163], ["O", 0.7121, 0.936, 0.4717], ["O", 0.0262, 0.6742, 0.4813], ["O", 0.4354, 0.7869, 0.7928], ["Ga", 0.1883, 0.401, 0.4501], ["Al", 0.7737, 0.846, 0.5108], ["O", 0.1861, 0.9639, 0.8345], ["O", 0.6893, 0.9789, 0.6443], ["Al", 0.0778, 0.8931, 0.3356], ["Ga", 0.7387, 0.6614, 0.6164], ["Al", 0.1387, 0.5664, 0.7708], ["Al", 0.5266, 0.2054, 0.7515], ["O", 0.4745, 0.2019, 0.307], ["O", 0.3375, 0.3841, 0.4731], ["O", 0.0377, 0.3483, 0.493], ["O", 0.9979, 0.3008, 0.3487], ["Al", 0.5753, 0.4141, 0.7], ["O", 0.4905, 0.7362, 0.3783], ["Al", 0.6981, 0.0832, 0.478], ["Al", 0.7106, 0.4322, 0.5151], ["Al", 0.347, 0.699, 0.5063], ["Ga", 0.3283, 0.2167, 0.3318], ["Ga", 0.2977, 0.1632, 0.8346], ["O", 0.3328, 0.1122, 0.9014], ["O", 0.4384, 0.452, 0.7163], ["O", 0.5238, 0.4903, 0.5614], ["O", 0.681, 0.8715, 0.2908], ["O", 0.26, 0.9117, 0.4658], ["O", 0.4478, 0.7874, 0.4571], ["O", 0.9448, 0.3037, 0.2362], ["Al", 0.5507, 0.5533, 0.2535], ["O", 0.4497, 0.5791, 0.2975], ["O", 0.1046, 0.455, 0.6742], ["Al", 0.2591, 0.4268, 0.6989], ["Ga", 0.4366, 0.5747, 0.5988], ["O", 0.1083, 0.5169, 0.5661], ["O", 0.3092, 0.4335, 0.6355], ["O", 0.9007, 0.5365, 0.6931], ["O", 0.5958, 0.4455, 0.4716], ["Ga", 0.8237, 0.5971, 0.3221], ["O", 0.1641, 0.0762, 0.5044], ["O", 0.6742, 0.3642, 0.7417], ["Al", 0.3477, 0.4632, 0.3438], ["O", 0.6413, 0.4732, 0.6401], ["Al", 0.0401, 0.4729, 0.3483], ["O", 0.2425, 0.9615, 0.6584], ["Ga", 0.8311, 0.3158, 0.2774], ["O", 0.2284, 0.3059, 0.3174], ["O", 0.0009, 0.777, 0.7534], ["O", 0.6343, 0.6913, 0.2165], ["Ga", 0.8581, 0.7473, 0.4187], ["Al", 0.6266, 0.0772, 0.6787], ["Al", 0.3302, 0.6785, 0.4104], ["O", 0.4505, 0.2032, 0.8047], ["O", 0.4601, 0.2233, 0.6957], ["O", 0.8222, 0.5615, 0.552], ["O", 0.46, 0.3881, 0.2307], ["Al", 0.5582, 0.6145, 0.7388], ["O", 0.1257, 0.2468, 0.6867], ["O", 0.6184, 0.6874, 0.4783], ["Al", 0.0601, 0.3471, 0.5592], ["O", 0.5685, 0.1387, 0.6287], ["Ga", 0.5644, 0.3347, 0.2593], ["O", 0.3008, 0.9249, 0.7513], ["O", 0.7415, 0.7993, 0.3928], ["O", 0.3759, 0.693, 0.6239], ["Ga", 0.2445, 0.9181, 0.5338], ["O", 0.9735, 0.4373, 0.7682], ["Al", 0.232, 0.7481, 0.32], ["Al", 0.3969, 0.1097, 0.6392], ["O", 0.7021, 0.6048, 0.7247], ["O", 0.5449, 0.0889, 0.4864], ["Ga", 0.5142, 0.7605, 0.3125], ["O", 0.1691, 0.5784, 0.3103], ["O", 0.424, 0.9505, 0.8426], ["O", 0.1687, 0.6993, 0.8131], ["O", 0.3968, 0.5955, 0.5332], ["O", 0.2616, 0.7935, 0.903], ["O", 0.3045, 0.5796, 0.8584], ["O", 0.8014, 0.7652, 0.5617], ["O", 0.7703, 0.1656, 0.4221], ["O", 0.3726, 0.2394, 0.6129], ["Al", 0.4945, 0.524, 0.5012], ["O", 0.509, 0.5704, 0.8042], ["O", 0.2898, 0.7795, 0.5444], ["Al", 0.559, 0.1263, 0.5578], ["Ga", 0.8084, 0.4246, 0.4134], ["O", 0.2463, 0.4876, 0.7622], ["O", 0.9915, 0.4899, 0.4078], ["O", 0.3981, 0.8213, 0.2919], ["Al", 0.3221, 0.7539, 0.848], ["Al", 0.2272, 0.669, 0.5948], ["Al", 0.3255, 0.4646, 0.8148], ["Al", 0.2445, 0.1998, 0.4611], ["Al", 0.5322, 0.802, 0.6596], ["Al", 0.1338, 0.7754, 0.4324], ["O", 0.1475, 0.2581, 0.5636], ["O", 0.5803, 0.0844, 0.7455], ["Al", 0.8785, 0.678, 0.7119], ["Al", 0.5775, 0.1695, 0.3515], ["O", 0.1541, 0.0713, 0.3423], ["O", 0.5363, 0.7437, 0.7199], ["O", 0.9075, 0.0586, 0.3509], ["O", 0.8856, 0.0128, 0.5444], ["O", 0.4657, 0.0211, 0.3785], ["Al", 0.0779, 0.8846, 0.6277], ["Al", 0.9269, 0.7239, 0.5293], ["Ga", 0.8043, 0.8795, 0.3328], ["Al", 0.6032, 0.793, 0.4333], ["Al", 0.2965, 0.9487, 0.8792], ["O", 0.6018, 0.2989, 0.5529], ["O", 0.5992, 0.6996, 0.6299], ["O", 0.8095, 0.235, 0.6956], ["Al", 0.0664, 0.5846, 0.6772], ["O", 0.9097, 0.7622, 0.6531], ["O", 0.266, 0.5032, 0.3902], ["Al", 0.0838, 0.1922, 0.3555], ["O", 0.3768, 0.1857, 0.4316], ["Ga", 0.7966, 0.0648, 0.5897], ["Al", 0.8354, 0.3842, 0.7303], ["Al", 0.4516, 0.9473, 0.7795], ["O", 0.1451, 0.7208, 0.6363], ["O", 0.8944, 0.8119, 0.4798], ["O", 0.9331, 0.2406, 0.6046], ["Al", 0.8369, 0.1637, 0.3667], ["O", 0.7975, 0.5786, 0.3901], ["Ga", 0.4187, 0.0433, 0.4392], ["O", 0.2325, 0.7473, 0.387], ["O", 0.1674, 0.8446, 0.3006], ["O", 0.7041, 0.1061, 0.5446], ["O", 0.1913, 0.6805, 0.7204], ["O", 0.6712, 0.5151, 0.2851], ["O", 0.1377, 0.227, 0.4187], ["H", 0.0357, 0.3488, 0.2491], ["H", 0.6734, 0.778, 0.2329], ["H", 0.721, 0.3156, 0.2012], ["H", 0.4433, 0.9184, 0.2902], ["H", 0.4177, 0.1744, 0.9165], ["H", 0.5625, 0.537, 0.8197], ["H", 0.2558, 0.5391, 0.8883], ["H", 0.467, 0.7548, 0.7629]]}, "structure_after_r2scan": {"lattice_angstrom": [[11.424, 0.0, 0.0], [-5.712, 9.894, 0.0], [0.0, 0.0, 27.26]], "sites_fractional": [["W", 0.1554, 0.7417, 0.0641], ["Se", 0.8231, 0.4084, 0.0029], ["Se", 0.8231, 0.4096, 0.1247], ["W", 0.3217, 0.0753, 0.065], ["Se", 0.9899, 0.743, 0.0027], ["Se", 0.9885, 0.7411, 0.1255], ["W", 0.1562, 0.2423, 0.0643], ["Se", 0.8228, 0.9085, 0.0029], ["Se", 0.8206, 0.9073, 0.1256], ["W", 0.322, 0.5755, 0.0635], ["Se", 0.9898, 0.2418, 0.0028], ["Se", 0.9896, 0.2414, 0.1254], ["W", 0.4889, 0.909, 0.0639], ["Se", 0.1552, 0.5756, 0.0024], ["Se", 0.1564, 0.5752, 0.1254], ["W", 0.4895, 0.4096, 0.0638], ["Se", 0.1549, 0.0746, 0.0035], ["Se", 0.1548, 0.0755, 0.126], ["W", 0.6551, 0.7417, 0.0638], ["Se", 0.3223, 0.4084, 0.0025], ["Se", 0.3235, 0.4102, 0.1253], ["W", 0.8228, 0.0752, 0.0641], ["Se", 0.4887, 0.7424, 0.0022], ["Se", 0.4883, 0.7419, 0.1246], ["W", 0.6562, 0.2413, 0.0641], ["Se", 0.3219, 0.91, 0.0036], ["Se", 0.3222, 0.908, 0.1258], ["W", 0.8226, 0.5759, 0.0636], ["Se", 0.4892, 0.2416, 0.0037], ["Se", 0.4898, 0.2433, 0.1254], ["W", 0.9885, 0.9082, 0.0646], ["Se", 0.6559, 0.5758, 0.0022], ["Se", 0.6562, 0.5752, 0.1245], ["W", 0.9903, 0.4083, 0.0641], ["Se", 0.6561, 0.0752, 0.0027], ["Se", 0.656, 0.0746, 0.1254], ["Al", 0.0667, 0.0429, 0.5542], ["Ga", 0.2118, 0.2165, 0.6267], ["O", 0.9085, 0.7817, 0.3148], ["O", 0.0413, 0.7981, 0.3952], ["O", 0.2151, 0.5758, 0.4644], ["O", 0.0707, 0.8333, 0.5606], ["O", 0.379, 0.0191, 0.5692], ["O", 0.2705, 0.2794, 0.8328], ["O", 0.6481, 0.3002, 0.3925], ["O", 0.6884, 0.2815, 0.2339], ["O", 0.8301, 0.3832, 0.4778], ["Al", 0.2964, 0.8373, 0.6977], ["Al", 0.1458, 0.8157, 0.7886], ["O", 0.0987, 0.0213, 0.6166], ["Al", 0.5261, 0.3348, 0.4202], ["Al", 0.5319, 0.347, 0.5933], ["O", 0.4506, 0.3723, 0.3706], ["Ga", 0.0254, 0.492, 0.4963], ["O", 0.4633, 0.8906, 0.6805], ["O", 0.7338, 0.1737, 0.3225], ["Ga", 0.9766, 0.2584, 0.6701], ["O", 0.8896, 0.4628, 0.3147], ["O", 0.7128, 0.9146, 0.4754], ["O", 0.0266, 0.6546, 0.4838], ["O", 0.4435, 0.7782, 0.7955], ["Ga", 0.1931, 0.3866, 0.4502], ["Al", 0.7731, 0.8219, 0.5117], ["O", 0.1828, 0.9375, 0.8371], ["O", 0.6906, 0.9605, 0.6441], ["Al", 0.0846, 0.8759, 0.3364], ["Ga", 0.7348, 0.6448, 0.6192], ["Al", 0.1373, 0.5488, 0.7671], ["Al", 0.5265, 0.1867, 0.7515], ["O", 0.483, 0.1931, 0.3095], ["O", 0.3418, 0.3674, 0.4746], ["O", 0.0421, 0.3292, 0.4923], ["O", 0.0061, 0.297, 0.3572], ["Al", 0.5734, 0.3952, 0.7001], ["O", 0.5013, 0.7272, 0.3776], ["Al", 0.6944, 0.0596, 0.4779], ["Al", 0.7183, 0.4089, 0.5153], ["Al", 0.349, 0.687, 0.5054], ["Ga", 0.3333, 0.1977, 0.3372], ["Ga", 0.2973, 0.1369, 0.8357], ["O", 0.327, 0.088, 0.9032], ["O", 0.4356, 0.4316, 0.7164], ["O", 0.5196, 0.47, 0.5615], ["O", 0.6891, 0.8627, 0.2904], ["O", 0.2547, 0.8803, 0.4618], ["O", 0.4534, 0.7732, 0.4567], ["O", 0.9581, 0.3035, 0.2397], ["Al", 0.5457, 0.5391, 0.2514], ["O", 0.4543, 0.5631, 0.2995], ["O", 0.0985, 0.4405, 0.671], ["Al", 0.2603, 0.4078, 0.6979], ["Ga", 0.4317, 0.5565, 0.5976], ["O", 0.1053, 0.4932, 0.5626], ["O", 0.3062, 0.4138, 0.6343], ["O", 0.8946, 0.5192, 0.6938], ["O", 0.603, 0.426, 0.4734], ["Ga", 0.8218, 0.5863, 0.3215], ["O", 0.1787, 0.0562, 0.5062], ["O", 0.6717, 0.3469, 0.7422], ["Al", 0.3577, 0.4472, 0.3458], ["O", 0.6387, 0.4549, 0.6401], ["Al", 0.0406, 0.4656, 0.347], ["O", 0.2469, 0.9319, 0.6592], ["Ga", 0.8308, 0.309, 0.2754], ["O", 0.236, 0.2895, 0.3211], ["O", 0.002, 0.7592, 0.754], ["O", 0.6065, 0.6781, 0.2147], ["Ga", 0.8642, 0.7385, 0.418], ["Al", 0.629, 0.0596, 0.6789], ["Al", 0.3399, 0.6657, 0.4095], ["O", 0.4469, 0.1629, 0.8057], ["O", 0.4589, 0.2027, 0.6957], ["O", 0.8355, 0.5355, 0.5515], ["O", 0.4577, 0.3722, 0.2304], ["Al", 0.5547, 0.5953, 0.739], ["O", 0.124, 0.2314, 0.6862], ["O", 0.6201, 0.666, 0.4753], ["Al", 0.0619, 0.3195, 0.5581], ["O", 0.5667, 0.1167, 0.6284], ["Ga", 0.5635, 0.3233, 0.2607], ["O", 0.3053, 0.9079, 0.7561], ["O", 0.7545, 0.7996, 0.3931], ["O", 0.3676, 0.6754, 0.6232], ["Ga", 0.2403, 0.9071, 0.5289], ["O", 0.9723, 0.4193, 0.7668], ["Al", 0.24, 0.7334, 0.3174], ["Al", 0.3951, 0.0864, 0.638], ["O", 0.6995, 0.5882, 0.7243], ["O", 0.5406, 0.0649, 0.4862], ["Ga", 0.5233, 0.7464, 0.3116], ["O", 0.1697, 0.5623, 0.3079], ["O", 0.4228, 0.9277, 0.8496], ["O", 0.1711, 0.6781, 0.8108], ["O", 0.4012, 0.5839, 0.532], ["O", 0.2495, 0.7605, 0.904], ["O", 0.301, 0.5548, 0.8575], ["O", 0.7898, 0.7265, 0.56], ["O", 0.7616, 0.1309, 0.4207], ["O", 0.3736, 0.2194, 0.6129], ["Al", 0.4988, 0.5071, 0.501], ["O", 0.5008, 0.5529, 0.8028], ["O", 0.2829, 0.7611, 0.5428], ["Al", 0.5569, 0.1042, 0.5576], ["Ga", 0.8219, 0.4308, 0.4143], ["O", 0.244, 0.4695, 0.7599], ["O", 0.0057, 0.5179, 0.4031], ["O", 0.4051, 0.8018, 0.289], ["Al", 0.3194, 0.7306, 0.8494], ["Al", 0.2195, 0.6518, 0.593], ["Al", 0.3193, 0.4399, 0.8131], ["Al", 0.2522, 0.1843, 0.4628], ["Al", 0.5294, 0.7834, 0.6592], ["Al", 0.1272, 0.7301, 0.4294], ["O", 0.1449, 0.2269, 0.5634], ["O", 0.5828, 0.0675, 0.7471], ["Al", 0.8763, 0.6619, 0.7132], ["Al", 0.5885, 0.1585, 0.3528], ["O", 0.1592, 0.0532, 0.3458], ["O", 0.5292, 0.7205, 0.7188], ["O", 0.9174, 0.0538, 0.3479], ["O", 0.8882, 0.983, 0.5477], ["O", 0.4712, 0.0079, 0.377], ["Al", 0.0803, 0.8521, 0.6279], ["Al", 0.9257, 0.7, 0.5291], ["Ga", 0.8145, 0.8736, 0.3318], ["Al", 0.61, 0.7796, 0.4328], ["Al", 0.2891, 0.9208, 0.884], ["O", 0.6036, 0.2788, 0.5531], ["O", 0.5943, 0.6828, 0.6284], ["O", 0.8077, 0.2183, 0.6947], ["Al", 0.057, 0.568, 0.6735], ["O", 0.9064, 0.7444, 0.654], ["O", 0.2818, 0.4915, 0.3925], ["Al", 0.0905, 0.1807, 0.3581], ["O", 0.3821, 0.1683, 0.4311], ["Ga", 0.7979, 0.0434, 0.5893], ["Al", 0.8325, 0.3665, 0.7301], ["Al", 0.4583, 0.942, 0.7871], ["O", 0.1119, 0.6889, 0.6273], ["O", 0.8967, 0.7939, 0.4804], ["O", 0.9338, 0.2205, 0.6035], ["Al", 0.8427, 0.153, 0.3664], ["O", 0.7881, 0.5673, 0.3894], ["Ga", 0.415, 0.0162, 0.4375], ["O", 0.2464, 0.7344, 0.3838], ["O", 0.1748, 0.8309, 0.2999], ["O", 0.7034, 0.0847, 0.5445], ["O", 0.1865, 0.6658, 0.7157], ["O", 0.6739, 0.509, 0.282], ["O", 0.1433, 0.2096, 0.4213], ["H", 0.0478, 0.3768, 0.2474], ["H", 0.6581, 0.7673, 0.2288], ["H", 0.7211, 0.3187, 0.2009], ["H", 0.4505, 0.8977, 0.2828], ["H", 0.4084, 0.1496, 0.9207], ["H", 0.559, 0.594, 0.8307], ["H", 0.2454, 0.514, 0.886], ["H", 0.4669, 0.7423, 0.7653]]}, "definitions": "The barrier for holes is the channel's valence edge less the insulator's, and that for electrons is the insulator's conduction edge less the channel's. By our own rule, the glass's valence edge passes over one filled level for every 20 anions, which in oxides usually puts it 0.2 to 0.7 eV under the highest, and with nitrogen can put it further. Its conduction edge passes over up to as many empty levels that are spread over fewer than ten atoms.", "run_times": ["r²SCAN and HSE06 on the channel in our DFT code, 2 runs (3 to 12 atoms): 24 to 45 s each on 16 vCPUs (AMD EPYC, Intel Xeon).", "melt, quench and vibrations of the glass with PET-MAD, 6 runs (125 atoms): 1,809 to 3,033 s each on 4 vCPUs (AMD EPYC, Intel Xeon).", "r²SCAN relaxation of the glass in our DFT code, 6 runs (125 atoms): 130 to 569 s each on 16 vCPUs (AMD EPYC).", "levels of the glass in our DFT code, once with HSE06 and twice with dielectric-dependent PBE0, 6 runs (125 atoms): 205 to 572 s each on 16 vCPUs (AMD EPYC, Intel Xeon).", "melt and quench of the film with PET-MAD, 16 runs (162 atoms): 1,930 to 3,237 s each on 4 vCPUs (AMD EPYC).", "relaxation of the sheet on the film with PET-MAD and D3, 16 runs (198 atoms): 364 to 980 s each on 4 vCPUs (AMD EPYC).", "r²SCAN+rVV10 relaxation of the stack in our DFT code, 16 runs (198 atoms): 70 to 210 s each on 16 vCPUs (AMD EPYC, Intel Xeon)."]}